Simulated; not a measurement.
{"formula": "Sn", "space_group": "Fd-3m", "property": "the elastic constants, and the bulk, shear and Young's moduli", "method": {"name": "small strains, starting from the crystal as relaxed in r²SCAN+rVV10", "program": "our DFT code", "run_in": "r²SCAN+rVV10", "as_run": ["Our DFT code strained the relaxed crystal, in r²SCAN+rVV10."], "in_general": "The cell is strained slightly along each independent direction, its atoms are relaxed, and the elastic constants are read from the stresses, in the ground state's own method and magnetic order. The moduli are Hill's means for a dense polycrystal at 0 K. They say how a perfect crystal gives at first, and nothing of when it yields or breaks. Our DFT code, VASP or ABINIT gives the forces and stresses, and our own scripts fit the constants to them. Outside our DFT code they also relax the atoms, and they correct VASP's stress for its cutoff."}, "notes": ["Our DFT code strained the relaxed crystal, in r²SCAN+rVV10."], "structure": {"origin_choice": 2, "cell": {"a": 6.533}, "sites": [["Sn", "8a", 0.125, 0.125, 0.125]], "relaxed_in": "r²SCAN+rVV10", "starting_structure": "a measured one from the Crystallography Open Database"}, "values": {"bulk_modulus_in_GPa": 45, "shear_modulus_in_GPa": 26, "Young's_modulus_in_GPa": 65}, "notes_on_the_results": {"notes": ["Elastic constants in GPa (atoms relaxed under strains of about 2%): C₁₁ = 68.8, C₁₂ = 33.4, C₄₄ = 33.0.", "A polycrystal, by Hill's mean: bulk modulus 45.2 GPa, shear modulus 25.7 GPa, Young's modulus 64.9 GPa, Poisson's ratio 0.26."]}, "run_times": {"this_calculation": ["Our DFT code, r²SCAN+rVV10 relaxation in a fixed cell for the elastic constants, 2 runs (2 atoms, 18×18×18 k-mesh, 4 steps): 59 to 63 s each on 16 vCPUs (Intel Xeon)."]}}